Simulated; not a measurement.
{"formula": "Sr4SnO6", "space_group": "R-3c", "property": "quasiparticle band gap", "method": {"name": "G₀W₀ from r²SCAN, without phonons or spin–orbit coupling, but for the values that name the coupling", "program": "dft", "known_error": "In our tests on 25 oxides such as SnO₂, CaO and LaAlO₃, G₀W₀ from r²SCAN missed 12 measured band gaps by 0.4 eV on average, either way, and lay 0.3 above 13 edges of absorption."}, "notes": ["For the gap with spin–orbit coupling, each band edge is moved as the coupling moves it in r²SCAN.", "Excitons absorb light below this gap: by some tens of meV in a covalent semiconductor, by up to several tenths of an eV in an oxide, and by 1 to 4 eV where molecular ions or separate groups, such as NO₂⁻ or VO₄³⁻, hold them.", "The DFT code gives the quasiparticle levels, and our own scripts extrapolate them in plane waves and k-points and interpolate them onto a denser mesh of k-points.", "Coordinates of k are in the reciprocal axes of the conventional cell."], "structure": {"cell": {"a": 9.895, "c": 12.044}, "sites": [["Sr", "6a", 0, 0, 0.25], ["Sr", "18e", 0.3597, 0, 0.25], ["Sn", "6b", 0, 0, 0], ["O", "36f", 0.0275, 0.1851, 0.3987]], "relaxed_in": "r²SCAN", "starting_structure": "a calculated one from the Alexandria database"}, "values": {"band_gap_eV": 5.31, "gap_type": "indirect, but nearly direct", "valence_top_at": "zone-boundary point k = (0, 1, 0.5)", "conduction_bottom_at": "Γ", "least_direct_gap_eV": 5.36, "least_direct_gap_at": "Γ", "numerical_error_eV": 0.09, "quasiparticle_weight_at_valence_top": 0.77, "quasiparticle_weight_at_conduction_bottom": 0.84, "gap_between_the_same_states_in_r²SCAN_eV": 3.74, "gap_between_the_same_states_with_bare_exchange_eV": 12.9, "band_gap_with_spin_orbit_eV": 5.31, "valence_top_with_spin_orbit_at": "zone-boundary point k = (0.5, 0.5, 0)", "least_direct_gap_with_spin_orbit_eV": 5.36}, "ground_state": {"method": "r²SCAN", "program": "dft", "energy_above_hull_meV_per_atom": 25, "band_gap_eV": 3.74, "band_gap_with_spin_orbit_eV": 3.74, "magnetic_order": "none"}, "notes_on_the_results": {"notes": ["Other k-points, in another valley or along a flat band, lie so near an edge in energy that whether the gap is direct is too close to tell. Taken at face value, the valence band is about as high at the zone-boundary point k = (0.5, 0.5, 0) as at the zone-boundary point k = (0, 1, 0.5).", "On 16 k-points, with the screening and the empty bands cut off at 100 eV, G₀W₀'s gap is an unconverged 4.81 eV. Extrapolating the mesh, from 8 and 16 points, changes that by −0.01 eV. Extrapolating the basis, by runs with harder PAW files and cutoffs of up to 260 eV on a coarser mesh, and by a remainder that is fitted to higher cutoffs in small cells, changes it by +0.50 eV. The numerical error is about ±0.09 eV, mostly from the basis.", "Spin–orbit coupling changes r²SCAN's gap by under 0.02 eV."]}, "run_times": {"this_property": ["G₀W₀@r²SCAN quasiparticle energies with their ground state, 4 runs (22 atoms): from 20 s (2 k-points, 863 bands, 100 eV screening cutoff) to 90 s (2 k-points, 1,736 bands, 165 eV screening cutoff) on 4 vCPUs (Intel Xeon), summing to 3.3 min.", "G₀W₀@r²SCAN quasiparticle energies with their ground state, 2 runs (22 atoms): 21 s (16 k-points, 863 bands, 100 eV screening cutoff) and 71 s (2 k-points, 3,339 bands, 260 eV screening cutoff) on 16 vCPUs (AMD EPYC).", "r²SCAN single point with band energies, 2 runs (22 atoms, 32 k-points): 7 s (bands at 2 k-points) and 10 s (bands at 1 k-point) on 4 vCPUs (AMD EPYC).", "r²SCAN+SOC single point with band energies (22 atoms, 32 k-points, with a search for the band edges over many further k-points): 15 s on 16 vCPUs (AMD EPYC).", "Together these used 43 vCPU-minutes."]}}